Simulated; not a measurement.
{"formula": "NaFe(PO4)F", "space_group": "C2/c", "property": "effective masses", "method": {"name": "r²SCAN+U without spin–orbit coupling or phonons, as the bare bands' conductivity masses, averaged over each edge's carriers at 300 K", "program": "The DFT code and BoltzTraP2 26.3.1"}, "notes": ["A carrier's mass is the harmonic mean over directions.", "The distance to the next band is the least at one k-point, among the states within 0.1 eV of the edge.", "The moments are held in their order, which a real crystal may have lost at 300 K. Another order, even of nearly the same energy, can halve or double a heavy mass.", "Values are capped at 50 mₑ. A heavier mass is only rough, and the interpolation's noise can make it far too light.", "These masses can depend strongly on the U, and with the same U two codes differed by a quarter in one of our tests. Real carriers in such a crystal may hop as small polarons, which are left out.", "The remaining notes are on the crystal's structure and ground state.", "In our tests on oxides, the gap in r²SCAN with a U missed measured ones by 0.5 eV on average, and was about as often too wide as too narrow.", "r²SCAN+U can choose the wrong magnetic order, or give one to a crystal that really has none."], "caution": "Some of these results are doubtful; see the notes after them.", "values": {"electron_mass_mₑ": "over 50", "electron_masses_by_direction_mₑ": {"along b": "over 50", "at 2° from [101]": "over 50", "at 9° from [10−1]": "over 50"}, "electron_density_of_states_mass_mₑ": 38, "effective_density_of_conduction_states_at_300_K_per_cm3": 5.9e+21, "distance_to_the_next_conduction_band_of_its_spin_eV": 0.0, "hole_mass_mₑ": 2.3, "hole_masses_by_direction_mₑ": {"at 8° from the normal to the bc plane": 1.6, "along b": 2.5, "at 8° from c": 3.9}, "hole_density_of_states_mass_mₑ": 2.3, "effective_density_of_valence_states_at_300_K_per_cm3": 8.5e+19, "distance_to_the_next_valence_band_of_its_spin_eV": 0.25}, "structure": {"cell": {"a": 6.557, "b": 8.467, "c": 7.251, "beta": 115.64}, "sites": [["Na", "4e", 0, 0.3376, 0.25], ["Fe", "4a", 0, 0, 0], ["P", "4e", 0, 0.6843, 0.25], ["O", "8f", 0.1027, 0.212, 0.6358], ["O", "8f", 0.1823, 0.4258, 0.903], ["F", "4e", 0, 0.0824, 0.25]], "relaxed_in": "r²SCAN+U (U = 2.5 eV on Fe)", "starting_structure": "a calculated one from the Open Quantum Materials Database"}, "ground_state": {"method": "r²SCAN+U", "program": "dft", "energy_above_hull_meV_per_atom": 0, "magnetic_order": "antiferromagnetic"}, "notes_on_the_results": {"notes": ["Electrons: 60 mₑ along b, 74 at 2° from [101] and 420 at 9° from [10−1], with a harmonic mean of 92. Their density-of-states mass, with all bands and valleys, is 38.1 mₑ. At the edge's own wavevector, the next band of its spin lies 0.03 eV higher. Among the states within 0.1 eV of the edge, that vertical distance falls to zero.", "The magnetic cell is twice as large as the crystal's primitive cell. That folds the bands, so the next band can be the same one, brought from another wavevector."], "on_the_method": {"known_error": "We have no test on magnets or on bands as narrow as its electrons', whose masses depend strongly on the functional and the U, and whose real carriers often hop as small polarons."}}, "run_times": {"this_property": ["r²SCAN+U single point with band energies, 5 runs (32 atoms, 120 k-points, spin-polarised): from 22 s (bands at 53 k-points) to 2.9 min (bands at 320 k-points) on 16 vCPUs, summing to 9.1 min.", "BoltzTraP2, band interpolation and Boltzmann transport (32 atoms, 20 bands, 413 irreducible k-points): 9 s on 4 vCPUs (AMD EPYC).", "Together these used 2.4 vCPU-hours."]}}